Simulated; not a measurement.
{"formula": "FePd4Pt3", "space_group": "Pmmn", "property": "magnetic ground state among collinear orders", "method": {"name": "r²SCAN", "program": "dft", "known_error": "On metals of V to Ni other than oxides and halides in our tests, it told rightly whether a magnet has a net moment or is an antiferromagnet in 82 of 96, made strong magnets' net moments 14% too large on average, and gave moments to 13 of 22 that have no magnetic order. Its competing phases and elements may have used any of our builds. Put on one zero, their energies agreed within 0.13 meV per atom in nine of ten, but about one magnetic run in fifty ended in another state."}, "notes": ["The moments are spins alone, and a site's is that within a sphere whose radius is about 0.4 of its atom's shortest bond.", "A label such as Pd1 counts that element's sites, in the structure's order.", "The values with spin–orbit coupling rest on a further run, with no atom moved and the spins started along c. All the others leave it out.", "Moments that are too large can reverse the polarisation's sign, as they do in iron.", "r²SCAN puts the magnetic metals Cr, Fe and Co too low in energy beside many of their compounds, so one that has been made can seem unstable, most of all where that element is among its competing phases.", "In our tests r²SCAN made most magnetic metals' net moments too large, a few by over half. A weak moment can be several times too large, and even a large one may not be real."], "caution": "Some of these results are doubtful; see the notes after them.", "values": {"magnetic_order": "ferromagnetic", "kind_of_order_is_decided_in_this_method": true, "net_moment_μB_per_formula_unit": 5.64, "magnetisation_T": 0.55, "site_moments_μB": {"Fe": 3.53, "Pd1": 0.26, "Pd2": 0.29, "Pd3": 0.32, "Pt1": 0.33, "Pt2": 0.39}, "spin_polarisation_at_fermi_level_percent": -30, "with_spin_orbit": {"sizes_of_spin_moments_μB": {"Fe": 3.51, "Pd": 0.28, "Pt": 0.32}, "net_spin_moment_μB_per_formula_unit": 5.4}, "without_it_on_the_same_k_points": {"sizes_of_spin_moments_μB": {"Fe": 3.53, "Pd": 0.3, "Pt": 0.37}, "net_spin_moment_μB_per_formula_unit": 5.63}, "list_of_orders": [{"order": "parallel spins", "energy_meV_per_magnetic_atom": 0}, {"order": "spins opposed in none of the Fe–Fe pairs at 3.89 Å, none at 4.77 Å and all at 7.34 Å", "energy_meV_per_magnetic_atom": 43}, {"order": "spins opposed in none of the Fe–Fe pairs at 3.89 Å, 1/4 at 4.77 Å and 3/4 at 7.34 Å", "energy_meV_per_magnetic_atom": 63}, {"order": "spins opposed in none of the Fe–Fe pairs at 3.89 Å, half at 4.77 Å and half at 7.34 Å", "energy_meV_per_magnetic_atom": 77}, {"order": "spins opposed in all of the Fe–Fe pairs at 3.89 Å, half at 4.77 Å and half at 7.34 Å", "energy_meV_per_magnetic_atom": 139}]}, "structure": {"origin_choice": 2, "cell": {"a": 3.894, "b": 7.816, "c": 7.794}, "sites": [["Fe", "2a", 0.25, 0.25, 0.1213], ["Pd", "2a", 0.25, 0.25, 0.6261], ["Pd", "2b", 0.25, 0.75, 0.6286], ["Pd", "4e", 0.25, 0.0023, 0.37], ["Pt", "2b", 0.25, 0.75, 0.119], ["Pt", "4e", 0.25, 0.5036, 0.8781]], "relaxed_in": "r²SCAN", "starting_structure": "a calculated one from the Alexandria database"}, "ground_state": {"method": "r²SCAN", "program": "dft", "energy_above_hull_meV_per_atom": 24}, "notes_on_the_results": {"notes": ["By their coarse meshes of k-points, the list's energies can be several meV off.", "The polarisation is averaged over about 0.1 eV, and is negative since it favours the minority spin.", "This is the lowest state found from ten collinear starts. The list's distances and energies, per Fe, are from rougher runs with fewer k-points, on the structure relaxed from parallel spins. With the two compared states relaxed and with the full k-points, the best other state lies 44 meV per Fe higher. The list leaves out further states, from +121 up."]}}